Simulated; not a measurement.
{"formula": "C4H20B6N2O14", "space_group": "P-1", "property": "electric field gradients and quadrupole couplings", "method": {"name": "r²SCAN+rVV10", "program": "dft", "known_error": "In our tests on 74 crystals, 83 quadrupole couplings of various elements lay typically 10% from the measured ones, and within 25% four times in five, though small ones can be far off."}, "notes": ["The gradients are for atoms at rest. Vzz is the tensor's principal value of largest size. A coupling is the size of eQVzz/h, for the isotope's tabulated quadrupole moment Q (Stone, IAEA, INDC(NDS)-0833, 2021). A site's number counts its element's sites in the structure's order.", "Our tests had no ²H, and no ¹⁴N in a molecule. Where water or a CH₃, NH₃ or NH₄ group turns, a measured coupling is an average, and can be far smaller.", "The remaining notes are on the crystal's structure and ground state.", "In a crystal of molecules, the gap in r²SCAN+rVV10 was typically 35 to 45% narrower than by G₀W₀ in our tests."], "caution": "Some of these results are doubtful; see the notes after them.", "structure": {"cell": {"a": 5.677, "b": 6.302, "c": 11.583, "alpha": 92.17, "beta": 97.89, "gamma": 116.06}, "sites": [["C", "2i", 0.1008, 0.2515, 0.4951], ["C", "2i", 0.2569, 0.151, 0.5713], ["H", "2i", -0.0118, 0.6093, 0.0844], ["H", "2i", 0.0267, 0.7059, 0.456], ["H", "2i", 0.0542, 0.0479, 0.3416], ["H", "2i", 0.1741, 0.8406, 0.6561], ["H", "2i", 0.167, 0.5496, 0.7504], ["H", "2i", 0.2346, 0.4122, 0.4616], ["H", "2i", 0.2325, 0.8665, 0.2443], ["H", "2i", 0.3711, 0.2743, 0.6495], ["H", "2i", 0.3918, 0.1172, 0.5234], ["H", "2i", 0.3992, 0.0256, 0.8984], ["B", "2i", 0.2012, 0.4382, 0.1439], ["B", "2i", 0.3188, 0.204, 0.0156], ["B", "2i", 0.4412, 0.2213, 0.2353], ["O", "2i", 0.0823, 0.5846, 0.1567], ["O", "2i", 0.1973, 0.3518, 0.0306], ["O", "2i", 0.2862, 0.656, 0.7027], ["O", "2i", 0.308, 0.1268, 0.903], ["O", "2i", 0.3017, 0.0147, 0.2951], ["O", "2i", 0.311, 0.3797, 0.2391], ["O", "2i", 0.4374, 0.146, 0.1104], ["N", "2i", 0.071, 0.9223, 0.6075]], "relaxed_in": "r²SCAN+rVV10", "starting_structure": "a measured one from the Crystallography Open Database"}, "values": {"sites": {"C1": {"Vzz_1e21_V_per_m2": 3.21, "asymmetry": 0.26}, "C2": {"Vzz_1e21_V_per_m2": 3.38, "asymmetry": 0.43}, "H1": {"Vzz_1e21_V_per_m2": 3.14, "asymmetry": 0.1, "isotope": "2H", "quadrupole_coupling_size_MHz": 0.217, "highest_NQR_line_MHz": 0.168}, "H2": {"Vzz_1e21_V_per_m2": 2.71, "asymmetry": 0.05, "isotope": "2H", "quadrupole_coupling_size_MHz": 0.187, "highest_NQR_line_MHz": 0.143}, "H3": {"Vzz_1e21_V_per_m2": 1.98, "asymmetry": 0.08, "isotope": "2H", "quadrupole_coupling_size_MHz": 0.137, "highest_NQR_line_MHz": 0.105}, "H4": {"Vzz_1e21_V_per_m2": 1.89, "asymmetry": 0.05, "isotope": "2H", "quadrupole_coupling_size_MHz": 0.131, "highest_NQR_line_MHz": 0.1}, "H5": {"Vzz_1e21_V_per_m2": 3.8, "asymmetry": 0.08, "isotope": "2H", "quadrupole_coupling_size_MHz": 0.262, "highest_NQR_line_MHz": 0.202}, "H6": {"Vzz_1e21_V_per_m2": 2.74, "asymmetry": 0.05, "isotope": "2H", "quadrupole_coupling_size_MHz": 0.189, "highest_NQR_line_MHz": 0.144}, "H7": {"Vzz_1e21_V_per_m2": 3.74, "asymmetry": 0.09, "isotope": "2H", "quadrupole_coupling_size_MHz": 0.259, "highest_NQR_line_MHz": 0.2}, "H8": {"Vzz_1e21_V_per_m2": 2.6, "asymmetry": 0.06, "isotope": "2H", "quadrupole_coupling_size_MHz": 0.179, "highest_NQR_line_MHz": 0.137}, "H9": {"Vzz_1e21_V_per_m2": 2.68, "asymmetry": 0.08, "isotope": "2H", "quadrupole_coupling_size_MHz": 0.185, "highest_NQR_line_MHz": 0.143}, "H10": {"Vzz_1e21_V_per_m2": 3.16, "asymmetry": 0.09, "isotope": "2H", "quadrupole_coupling_size_MHz": 0.218, "highest_NQR_line_MHz": 0.168}, "B1": {"Vzz_1e21_V_per_m2": 2.47, "asymmetry": 0.39, "Vzz_axis": "at 90° to its shortest bond (to O)", "isotope": "11B", "quadrupole_coupling_size_MHz": 2.42, "highest_NQR_line_MHz": 1.24}, "B2": {"Vzz_1e21_V_per_m2": 2.46, "asymmetry": 0.36, "Vzz_axis": "at 90° to its shortest bond (to O)", "isotope": "11B", "quadrupole_coupling_size_MHz": 2.42, "highest_NQR_line_MHz": 1.23}, "B3": {"Vzz_1e21_V_per_m2": 0.68, "asymmetry": 0.67, "Vzz_axis": "at 78° to its shortest bond (to O)", "isotope": "11B", "quadrupole_coupling_size_MHz": 0.665, "highest_NQR_line_MHz": 0.357}, "O1": {"Vzz_1e21_V_per_m2": 9.95, "asymmetry": 0.4, "isotope": "17O", "quadrupole_coupling_size_MHz": 6.16, "highest_NQR_line_MHz": 1.79}, "O2": {"Vzz_1e21_V_per_m2": 7.52, "asymmetry": 0.1, "isotope": "17O", "quadrupole_coupling_size_MHz": 4.66, "highest_NQR_line_MHz": 1.39}, "O3": {"Vzz_1e21_V_per_m2": 11.4, "asymmetry": 0.8, "isotope": "17O", "quadrupole_coupling_size_MHz": 7.08, "highest_NQR_line_MHz": 1.94}, "O4": {"Vzz_1e21_V_per_m2": 9.87, "asymmetry": 0.28, "isotope": "17O", "quadrupole_coupling_size_MHz": 6.11, "highest_NQR_line_MHz": 1.81}, "O5": {"Vzz_1e21_V_per_m2": 11.5, "asymmetry": 0.75, "isotope": "17O", "quadrupole_coupling_size_MHz": 7.13, "highest_NQR_line_MHz": 1.97}, "O6": {"Vzz_1e21_V_per_m2": 8.03, "asymmetry": 0.16, "isotope": "17O", "quadrupole_coupling_size_MHz": 4.97, "highest_NQR_line_MHz": 1.48}, "O7": {"Vzz_1e21_V_per_m2": 8.05, "asymmetry": 0.15, "isotope": "17O", "quadrupole_coupling_size_MHz": 4.98, "highest_NQR_line_MHz": 1.49}, "N": {"Vzz_1e21_V_per_m2": -3.58, "asymmetry": 0.93, "isotope": "14N", "quadrupole_coupling_size_MHz": 1.77, "highest_NQR_line_MHz": 1.74}}}, "ground_state": {"method": "r²SCAN+rVV10", "program": "dft", "energy_above_hull_meV_per_atom": 44, "magnetic_order": "none"}, "notes_on_the_results": {"notes": ["By Löwdin's projections, B1's p orbital along the axis of Vzz holds 0.52 electrons, and the two across it 0.61 each on average; B2's p orbital along the axis of Vzz holds 0.53 electrons, and the two across it 0.60 each on average; B3's p orbital along the axis of Vzz holds 0.56 electrons, and the two across it 0.58 each on average. These counts move charge from anions to cations, so they compare only between sites with like neighbours, and to about 0.03 electron. In our tests an imbalance of under 0.2 electron followed the gradient poorly.", "Where the asymmetry is near 1, Vzz's sign and axis say little."]}, "run_times": {"this_property": ["r²SCAN+rVV10 single point with electric field gradients (46 atoms, 120 k-points): 19 s on 16 vCPUs (AMD EPYC).", "r²SCAN+rVV10 single point (46 atoms, 120 k-points): 31 s on 16 vCPUs (AMD EPYC).", "Together these used 13 vCPU-minutes."]}}